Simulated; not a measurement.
{"conductor": "IrAl (CsCl type)", "boundary": "Σ13 (431)[-111] symmetric tilt boundary", "disorientation_deg": 27.8, "series": ["The resistance of grain boundaries in IrAl (CsCl type): symmetric tilt about [-111]", "The resistance of the Σ13 (431)[-111] symmetric tilt boundary in cubic conductors"], "method": "Landauer transmission at zero bias between two semi-infinite perfect crystals, from plane-wave PAW DFT in our DFT code, in r²SCAN, PBEsol, LAK (the meta-GGA of Lebeda, Aschebrock and Kümmel) and PBEsol+SOC (with spin–orbit coupling), all on one structure. The junction's potential comes from a slab of 170 atoms, with about 15 Å or more of each crystal, k-points that span 38 Å or more, a Gaussian smearing of 0.1 eV and no search for lower electronic states. In r²SCAN, PBEsol and LAK the program then solved that slab again with Fermi–Dirac occupations at 300 K, on k-points that it chose for an error of 1% in the resistance (308 inequivalent ones in r²SCAN, where the table of runs counts the first run's). Each crystal's potential comes from a bulk run of its own. The plane waves fade out smoothly around 570 eV in r²SCAN, 330 eV in PBEsol, 570 eV in LAK and 330 eV in PBEsol+SOC. The conductance per area, G, is averaged over the electrons' energies at 300 K, with the atoms at rest, and is summed over 1,852 inequivalent k-points in r²SCAN, which the program refined. With G₁ and G₂ the perfect crystals' ballistic conductances, the specific resistance is 1/G − (1/G₁ + 1/G₂)/2, a formula that takes the arriving electrons' directions to be randomised. 1 fΩ m² is 10⁻¹⁵ Ω m². In PBEsol+SOC we left out the program's second self-consistent run, at 300 K and on refined k-points.", "structure_found_by": "The clean boundary is flat, ordered and at 0 K. 2,583 trials on interatomic potentials, ranked by the learned potential PET-MAD, proposed its forms, at the crystal's own composition. r²SCAN relaxed the best in a periodic bicrystal, whose boundaries are about 14 Å apart, and this is the lowest that ended soundly, or the simplest that ties with it. It was then set between two perfect crystals at r²SCAN's lattice, which were held at the offset of that bicrystal's grains, and r²SCAN relaxed the 20 Å between them again, in a slab with about 7 Å or more of each.", "tests": "On 15 ordered grain boundaries in 11 conductors, 25 Å of each crystal in the slab changed the resistance by at most 0.5%. Relaxing a region about 10 Å thicker around each of those boundaries changed its resistance by at most 2%. As a second code, SIESTA with TBtrans repeated 200 of our smaller ordered boundaries in PBEsol, on the same structures and by the same formula. Of those, 95 had a guest, and 183 were drawn at random. It gave no result on 2 more. Our DFT code's whole resistance differed from SIESTA's by a median 1.3%, and by at most 20%.", "lab_check": "We found no usable measurement of the resistance of a boundary or fault in such a compound. On elemental metals' clean boundaries this method missed its lab check, as in earlier studies, since real polycrystals resisted up to several times as much.", "doubts": ["Some of these results are doubtful; see the notes after them."], "results": {"r²SCAN": {"specific_resistance_fOhm_m2": 9.48, "conductance_per_fOhm_m2": 0.07874, "perfect_crystal's_ballistic_conductance_per_fOhm_m2": 0.31, "percent_of_channels_reflected": 74.6, "program's_estimate_of_the_k_sum's_error_in_the_conductance_percent": 0.8}, "PBEsol": {"specific_resistance_fOhm_m2": 9.02, "conductance_per_fOhm_m2": 0.08279, "perfect_crystal's_ballistic_conductance_per_fOhm_m2": 0.327, "percent_of_channels_reflected": 74.7, "program's_estimate_of_the_k_sum's_error_in_the_conductance_percent": 0.8}, "LAK": {"specific_resistance_fOhm_m2": 10.2, "conductance_per_fOhm_m2": 0.07266, "perfect_crystal's_ballistic_conductance_per_fOhm_m2": 0.283, "percent_of_channels_reflected": 74.3, "program's_estimate_of_the_k_sum's_error_in_the_conductance_percent": 0.8}, "PBEsol+SOC": {"specific_resistance_fOhm_m2": 10.3, "conductance_per_fOhm_m2": 0.07363, "perfect_crystal's_ballistic_conductance_per_fOhm_m2": 0.308, "percent_of_channels_reflected": 76.1, "program's_estimate_of_the_k_sum's_error_in_the_conductance_percent": 0.8}}, "range_across_methods_as_percent_of_their_mean": 13.4, "resistivity_that_one_such_boundary_across_a_line_every_10_nm_would_add_uOhm_cm": {"r²SCAN": 94.8, "PBEsol": 90.2, "LAK": 102, "PBEsol+SOC": 103}, "copper_calculated_likewise": {"boundary": "Σ5 (210)[001] symmetric tilt boundary", "specific_resistance_fOhm_m2": {"r²SCAN": 0.142, "PBEsol": 0.14, "LAK": 0.146}, "this_boundary's_over_that": {"r²SCAN": 67, "PBEsol": 64, "LAK": 70}}, "the_boundary": {"about": "In r²SCAN, for the clean boundary in the periodic bicrystal. A bond joins unlike atoms within 3.24 Å. An atom is disturbed if its neighbours lie, as a root mean square, over a tenth of the shortest bond from their places in either grain.", "lattice_constants_A": [2.994, 2.994, 2.994], "energy_J_m2": 1.384, "excess_volume_A3_per_A2": 0.38, "repeat's_area_A2": 45.7, "the_boundary's_plane_is": "no mirror or glide plane", "disturbed_atoms_per_nm2": 39.4, "net_bonds_missing_per_nm2": 17.5, "shortest_distances_A": {"bicrystal": {"Al–Al": 2.64, "Al–Ir": 2.41, "Ir–Ir": 2.75}, "bulk": {"Al–Al": 2.99, "Al–Ir": 2.59, "Ir–Ir": 2.99}}}, "its_electrons": {"method": "r²SCAN", "percent_reflected_at_0.15_eV_below_the_Fermi_level_at_it_and_0.15_eV_above": [65, 75, 80], "least_and_most_Bader_charge_e": {"between_the_crystals": {"Al": [2.13, 2.33], "Ir": [-2.79, -2.02]}, "in_the_lower_crystal": {"Al": 2.33, "Ir": -2.33}}}, "structure": {"repeat_in_the_plane_A": [[5.1851, 0.0, 0.0], [-1.7284, 8.8129, 0.0]], "lower_crystal": {"fills_the_heights_below_A": 3.789, "vectors_A": [[-5.1851, 0.0, 0.0], [1.7284, -8.8129, 0.0], [1.7284, 2.3727, 0.5871]], "atoms_A": [["Ir", -0.851, 1.081, 4.67], ["Al", 0.013, 1.759, 7.018]]}, "atoms_between_A": [["Al", 3.468, 7.52, 4.074], ["Ir", 0.878, 7.519, 4.08], ["Al", 1.738, 1.081, 4.665], ["Ir", 4.332, 1.083, 4.668], ["Al", 3.467, 3.455, 5.26], ["Ir", 0.871, 3.457, 5.258], ["Al", 0.004, 5.825, 5.847], ["Ir", 2.598, 5.823, 5.842], ["Al", 1.733, 8.19, 6.425], ["Ir", -0.85, 8.191, 6.406], ["Al", 0.014, 1.76, 7.024], ["Ir", 2.603, 1.763, 6.996], ["Ir", 4.321, 4.138, 7.607], ["Al", 1.738, 4.141, 7.631], ["Ir", 0.856, 6.488, 8.18], ["Al", 3.45, 6.488, 8.221], ["Ir", 4.341, 0.047, 8.704], ["Al", 1.731, 0.048, 8.766], ["Ir", 0.881, 2.46, 9.329], ["Al", 3.472, 2.461, 9.372], ["Ir", 2.559, 4.811, 9.993], ["Al", -0.028, 4.778, 10.058], ["Ir", -0.868, 7.149, 10.519], ["Al", 1.698, 7.152, 10.552], ["Ir", 2.657, 0.734, 10.969], ["Al", 0.075, 0.758, 11.029], ["Ir", 4.292, 3.021, 11.718], ["Al", 1.663, 3.115, 11.898], ["Ir", 0.787, 5.48, 12.398], ["Al", 3.358, 5.4, 12.492], ["Ir", 2.579, 7.965, 12.707], ["Al", -0.031, 8.11, 12.877], ["Al", -0.1, 1.392, 13.589], ["Ir", 2.519, 1.571, 13.591], ["Al", -0.167, 4.115, 14.491], ["Al", 1.652, 6.599, 14.556], ["Ir", -0.923, 6.567, 14.569], ["Ir", 2.43, 4.242, 14.98], ["Ir", 0.793, 2.067, 15.754], ["Al", 3.462, 2.006, 15.764], ["Al", 0.022, 8.537, 15.857], ["Ir", 2.595, 8.391, 16.191], ["Al", 3.369, 5.973, 16.779], ["Ir", 0.794, 6.038, 16.844], ["Al", 1.698, 3.714, 17.372], ["Ir", 4.282, 3.692, 17.444], ["Al", -0.029, 1.264, 17.966], ["Ir", 2.566, 1.27, 18.015], ["Al", 1.706, 7.733, 18.482], ["Ir", -0.886, 7.725, 18.568], ["Al", -0.03, 5.369, 19.149], ["Ir", 2.559, 5.367, 19.175], ["Al", 3.431, 2.981, 19.71], ["Ir", 0.842, 2.983, 19.752], ["Al", 1.704, 0.6, 20.309], ["Ir", 4.302, 0.608, 20.337], ["Al", 3.444, 7.062, 20.882], ["Ir", 0.852, 7.054, 20.914], ["Al", 1.706, 4.679, 21.49], ["Ir", -0.886, 4.681, 21.499], ["Al", -0.02, 2.305, 22.075], ["Ir", 2.574, 2.306, 22.081], ["Al", 1.713, 8.747, 22.667], ["Ir", -0.877, 8.746, 22.667], ["Al", -0.014, 6.376, 23.253], ["Ir", 2.58, 6.376, 23.249]], "upper_crystal": {"fills_the_heights_above_A": 23.544, "vectors_A": [[5.1851, 0.0, 0.0], [-1.7284, 8.8129, 0.0], [-1.7284, -2.3727, 0.5871]], "atoms_A": [["Ir", 4.308, 7.732, 18.554], ["Al", 3.444, 7.054, 20.902]]}}, "notes_on_the_results": {"doubts": ["In r²SCAN, PBEsol and LAK: a crystal's potential in the slab strays from its bulk's by over 0.15 eV somewhere, so the slab may be too short.", "In the transmission's longer slab r²SCAN leaves a force of 0.16 eV/Å on a relaxed atom."]}, "run_times": ["r²SCAN relaxation between two leads, in our DFT code (114 atoms): 20 s on one H200.", "r²SCAN transmission in our DFT code (170 atoms): 3,822 s on one H200.", "PBEsol transmission in our DFT code (170 atoms): 561 s on one H200.", "LAK transmission in our DFT code (170 atoms): 4,406 s on one H200.", "transmission in our DFT code, with no result as it passed its time limit: 7,204 s on one H200.", "PBEsol+SOC transmission in our DFT code, in which at least one calculation stopped for want of memory (170 atoms): 1,040 s on 32 vCPUs (AMD EPYC).", "PBEsol+SOC transmission in our DFT code (170 atoms): 2,164 s on one H200."]}